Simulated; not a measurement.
{"formula": "Ca2Co2CP2", "space_group": "C2/m", "property": "band gap", "method": {"name": "HSE06, without phonons or spin–orbit coupling", "program": "dft", "known_error": "In our tests HSE06 closed several narrow gaps, of up to 0.3 eV, and an optical one of 0.75 eV. A zero can also be false where the real crystal has a lower symmetry."}, "notes": ["The run keeps the crystal's symmetry, so it could miss a gap that needs orbitals or charges to order.", "The remaining notes are on the crystal's structure and ground state.", "r²SCAN puts the magnetic metals Cr, Fe and Co too low in energy beside many of their compounds, so one that has been made can seem unstable, most of all where that element is among its competing phases."], "caution": "The crystal's structure or ground state is in some doubt; see the notes after the results.", "values": {"band_gap_eV": 0.0, "sizes_of_the_largest_moments_within_atomic_spheres_μB": {"Co": 1.2}}, "structure": {"cell": {"a": 10.578, "b": 3.764, "c": 6.678, "beta": 125.23}, "sites": [["Ca", "4i", 0.4396, 0, 0.6875], ["Co", "4i", 0.1857, 0, 0.0699], ["C", "2a", 0, 0, 0], ["P", "4i", 0.187, 0, 0.7381]], "relaxed_in": "r²SCAN", "starting_structure": "a calculated one from the Alexandria database"}, "ground_state": {"method": "r²SCAN", "program": "dft", "energy_above_hull_meV_per_atom": 112, "band_gap_eV": 0.0, "magnetic_order": "antiferromagnetic"}, "notes_on_the_results": {"notes": ["The remaining notes are on the crystal's structure and ground state.", "DFT often gives a metal weak moments that the real one lacks, so this one's may not be real."]}, "run_times": {"this_property": ["HSE06 single point with band energies (14 atoms, 96 k-points, bands at 10 k-points, spin-polarised): 3.1 min on 16 vCPUs (Intel Xeon).", "HSE06 single point (14 atoms, 96 k-points, spin-polarised): 67 s on 16 vCPUs (AMD EPYC).", "Together these used 67 vCPU-minutes."]}}